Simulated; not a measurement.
{"formula": "Mg(H2PO4)2·4H2O", "space_group": "P-1", "property": "relaxed structure and formation energy", "method": {"name": "r²SCAN+rVV10", "program": "dft", "known_error": "On molecular and organic crystals with hydrogen in our tests, none with a Hubbard U, it put 14 formation energies 0.1 eV per atom below their measured enthalpies, and made volumes 5% too small, on average. Its competing phases and elements may have used any of our builds. Put on one zero, their energies agreed within 0.13 meV per atom in nine of ten, but about one magnetic run in fifty ended in another state."}, "notes": ["The hull is built from a list of measured and predicted phases of these elements, in the same method. Most of those were relaxed by a learned potential and then loosely by DFT, which in a few left the potential's cell as it was.", "The formation energy leaves out zero-point energy, which matters with so much hydrogen.", "A label such as H1 counts that element's sites, in the structure's order.", "The formation energy is relative to hcp Mg, H₂ molecules, black P (measured enthalpies usually start from red P or else from white P, which lies higher) and O₂ molecules.", "Our list of phases has no other structure of this formula, so none was compared.", "The gap in r²SCAN+rVV10 is typically 20 to 30% too narrow, by our tests."], "structure": {"cell": {"a": 7.491, "b": 7.688, "c": 9.025, "alpha": 67.37, "beta": 85.49, "gamma": 73.72}, "sites": [["Mg", "2i", 0.1446, 0.2314, 0.2952], ["H", "2i", 0.0058, 0.3273, 0.7962], ["H", "2i", 0.1783, 0.7369, 0.8727], ["H", "2i", 0.172, 0.6287, 0.5089], ["H", "2i", 0.2128, 0.8705, 0.0955], ["H", "2i", 0.3227, -0.0072, 0.8537], ["H", "2i", 0.3017, 0.0424, 0.0686], ["H", "2i", 0.3228, 0.4434, 0.3853], ["H", "2i", 0.3369, 0.8287, 0.4341], ["H", "2i", 0.3612, 0.5018, 0.5997], ["H", "2i", 0.4059, 0.4265, 0.2265], ["H", "2i", 0.4734, 0.9604, 0.3763], ["H", "2i", 0.5126, 0.2561, 0.8683], ["P", "2i", 0.0893, 0.0988, 0.6884], ["P", "2i", 0.2397, 0.4345, 0.9152], ["O", "2i", 0.026, 0.7931, 0.2019], ["O", "2i", 0.0368, 0.9083, 0.7403], ["O", "2i", 0.0562, 0.2297, 0.5145], ["O", "2i", 0.0652, 0.5016, 0.8109], ["O", "2i", 0.2537, 0.2616, 0.0716], ["O", "2i", 0.2634, 0.6126, 0.9491], ["O", "2i", 0.3009, 0.0554, 0.7342], ["O", "2i", 0.3061, 0.5857, 0.4928], ["O", "2i", 0.3213, 0.9189, 0.0497], ["O", "2i", 0.3362, 0.3666, 0.317], ["O", "2i", 0.3434, 0.9644, 0.3965], ["O", "2i", 0.4107, 0.3799, 0.8115]], "relaxed_in": "r²SCAN+rVV10", "before_relaxation": {"source": "a measured one from the Crystallography Open Database", "space_group": "P-1", "cell": {"a": 7.688, "b": 7.791, "c": 9.197, "alpha": 66.98, "beta": 84.69, "gamma": 72.96}, "sites": [["Mg", "2i", 0.1397, 0.2318, 0.2916], ["H", "2i", 0.003, 0.294, 0.787], ["H", "2i", 0.191, 0.731, 0.861], ["H", "2i", 0.192, 0.631, 0.508], ["H", "2i", 0.234, 0.874, 0.084], ["H", "2i", 0.3, 0.026, 0.812], ["H", "2i", 0.303, 0.007, 0.063], ["H", "2i", 0.324, 0.428, 0.383], ["H", "2i", 0.336, 0.852, 0.41], ["H", "2i", 0.352, 0.501, 0.583], ["H", "2i", 0.399, 0.407, 0.246], ["H", "2i", 0.467, 0.951, 0.376], ["H", "2i", 0.477, 0.28, 0.871], ["P", "2i", 0.0884, 0.0965, 0.6826], ["P", "2i", 0.2344, 0.432, 0.9128], ["O", "2i", 0.023, 0.7907, 0.2132], ["O", "2i", 0.0343, 0.9108, 0.738], ["O", "2i", 0.0592, 0.222, 0.5113], ["O", "2i", 0.0692, 0.5015, 0.8066], ["O", "2i", 0.241, 0.2653, 0.0677], ["O", "2i", 0.2582, 0.607, 0.9448], ["O", "2i", 0.2947, 0.0489, 0.7275], ["O", "2i", 0.3058, 0.5801, 0.4928], ["O", "2i", 0.315, 0.916, 0.0453], ["O", "2i", 0.3274, 0.3685, 0.3079], ["O", "2i", 0.3427, 0.9671, 0.3839], ["O", "2i", 0.4037, 0.3715, 0.8149]]}}, "values": {"formation_energy_eV_per_atom": -1.613, "energy_above_hull_meV_per_atom": 0, "cohesive_energy_eV_per_atom": 4.25, "band_gap_eV": 6.27, "gap_is_direct": false, "least_direct_gap_eV": 6.33, "density_g_per_cm3": 2.09, "volume_Å3_per_atom": 8.52, "magnetic_order": "none", "dimensions_of_bonding": 1, "is_polar": false, "nearest_neighbours_Å": {"H–O": 0.96, "P–O": 1.5, "Mg–O": 2.03}, "neighbours": {"Mg": "6 O at 2.03 to 2.12 Å [MgO₆ octahedron, angles 85 to 97°]", "H1, H2, H3, H4, H5, H6, H7 and H12": "1 O at 0.98 to 1.01 Å, facing 1 O at 1.53 to 1.75 Å (O–H···O 162 to 176°)", "H8, H9 and H11": "1 O at 0.97 to 0.98 Å, facing 1 O at 1.79 to 1.89 Å (O–H···O 158 to 175°)", "H10": "1 O at 0.96 Å, facing 1 O at 2.21 Å (O–H···O 133°)", "P1 and P2": "4 O at 1.50 to 1.59 Å", "O1, O6, O7 and O12": "1 H at 1.00 to 1.01 Å and 1 P at 1.57 to 1.59 Å", "O2, O3, O4 and O5": "1 P at 1.50 to 1.52 Å and 1 Mg at 2.03 to 2.12 Å", "O8 and O9": "2 H at 0.98 to 1.00 Å (105° apart)", "O10 and O11": "2 H at 0.96 to 0.99 Å (105 to 106° apart) and 1 Mg at 2.05 to 2.08 Å"}, "lowest_mixture_of_other_formulas": [{"formula": "Mg(H2PO4)2·2H2O", "space_group": "P2_1/c", "share_of_atoms": 0.778, "formation_energy_eV_per_atom": -1.766, "structure_is_from": "the Materials Project"}, {"formula": "H2O", "space_group": "R-3", "share_of_atoms": 0.222, "formation_energy_eV_per_atom": -1.067, "structure_is_from": "the Materials Project"}], "energy_above_that_mixture_meV_per_atom": -2}, "measured": ["Measured at 300 K: a = 7.688 Å, b = 7.791 Å, c = 9.197 Å, α = 66.98°, β = 84.69° and γ = 72.96° (Miyake et al., Acta Crystallographica C, 1998; COD 2007366). The relaxed volume is 5.0% smaller. In the measured cell, the relaxed fractional coordinates put every atom but H within 0.12 Å of its measured place, and every H within 0.40 Å. A measured place of H is often rough, above all where it was found with X-rays, which hardly see H and put it too near the atom that it is bonded to.", "Measured: volume 8.97 Å³/atom (300 K, diffraction)."], "notes_on_the_results": {"notes": ["DFT reaches this structure both by itself and after a learned potential has taken the relaxation's first steps. No distortion of lower symmetry was looked for, except any that an order of spins or orbitals brings, so the crystal may be unstable against one.", "Its volume ends 5% smaller than in the measured structure from which it began. The calculation leaves out thermal and zero-point expansion.", "Through its 6 O, Mg shares corners with 4 P. Through its 4 O, each P shares corners with 2 Mg.", "The strongest bonds, judged by their lengths, form chains and separate H₂O groups, and the shortest contact between those is H–O at 1.53 Å. Between atoms other than H it is O–O at 2.54 Å.", "The relaxed crystal is itself among the listed phases, one from the Materials Project, and the Materials Project or the COD lists a sample in its space group.", "No moments survive from a start with parallel spins.", "The band gap is indirect, from the zone-boundary point k = (0.5, 0.5, 0) to Γ. The least direct gap lies at Γ. Here k is in the reciprocal axes of the conventional cell."]}, "run_times": {"relaxation_and_ground_state": ["The learned potential PET-MAD, first guess at the structure, which DFT may not use (54 atoms): 33 s on 4 vCPUs (AMD EPYC).", "r²SCAN+rVV10 single point, 2 runs (54 atoms, 3×3×3 k-mesh, spin-polarised): 15 to 17 s each on 16 vCPUs (AMD EPYC).", "r²SCAN+rVV10 relaxation, 4 runs (54 atoms): from 18 s (18 k-points, 6 steps) to 21 s (3×3×3 k-mesh, 9 steps) on 16 vCPUs (AMD EPYC), summing to 79 s.", "r²SCAN+rVV10 single point with band energies, 2 runs (54 atoms, 3×3×3 k-mesh): 16 s (bands at 30 k-points) and 23 s (bands at 107 k-points) on 16 vCPUs (AMD EPYC).", "Together these used 42 vCPU-minutes."]}}